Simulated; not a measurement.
{"formula": "BaRhSb2", "space_group": "Cmcm", "property": "plasma frequency and Fermi velocity", "method": {"name": "r²SCAN+rVV10", "program": "The DFT code and BoltzTraP2 26.3.1", "known_error": "In our tests on 28 metals, its plasma frequencies missed the measured ones by 13% in the median and were mostly too high, most of all in the magnets Fe and FeSn, at 1.7 and 2.6 times the measured."}, "notes": ["BoltzTraP2 interpolated the bands from 1120 irreducible k-points. The sums over the Fermi surface are at 300 K, without spin–orbit coupling. The plasma frequency is Drude's, unscreened. All electrons are taken to have one mean free path λ, which isn't calculated. Correlations that make electrons heavier are left out."], "values": {"plasma_frequency_eV": 3.57, "rms_fermi_velocity_1e5_m_per_s": 5.54, "resistivity_times_mean_free_path_1e-16_ohm_m2": 23.0, "lowest_plasma_frequency_eV": 2.65, "highest_plasma_frequency_eV": 4.43, "resistivity_times_mean_free_path_along_best_axis_1e-16_ohm_m2": 16.0, "resistivity_times_mean_free_path_along_worst_axis_1e-16_ohm_m2": 38.1}, "structure": {"cell": {"a": 4.838, "b": 18.488, "c": 4.829}, "sites": [["Ba", "4c", 0, 0.1063, 0.25], ["Rh", "4c", 0, 0.3108, 0.25], ["Sb", "4c", 0, 0.4518, 0.25], ["Sb", "4c", 0, 0.7496, 0.25]], "relaxed_in": "r²SCAN+rVV10", "starting_structure": "a calculated one, made by putting other elements into a structure from the Materials Project or the Crystallography Open Database and relaxing it with the learned potential PET-OMat"}, "ground_state": {"method": "r²SCAN+rVV10", "program": "dft", "energy_above_hull_meV_per_atom": 0, "magnetic_order": "none"}, "notes_on_the_results": {"notes": ["The plasma frequency is 4.43 eV along a, 3.39 along c and 2.65 along b, with a root mean square of 3.57. On their own k-mesh, these sums have 0.43 states per eV and atom at the Fermi level.", "The resistivity times λ is 16.0 × 10⁻¹⁶ Ω m² along a, 24.1 along c and 38.1 along b, with a harmonic mean of 23.0."]}, "run_times": {"this_property": ["r²SCAN+rVV10 single point with band energies, 7 runs (8 atoms, 224 k-points): from 7 s (bands at 79 k-points) to 29 s (bands at 1,120 k-points) on 16 vCPUs (AMD EPYC), summing to 2.2 min.", "BoltzTraP2, band interpolation and Boltzmann transport, 4 runs (8 atoms, 5 bands): from 4 s (79 irreducible k-points) to 10 s (1,120 irreducible k-points) on 4 vCPUs (AMD EPYC), summing to 25 s.", "Together these used 37 vCPU-minutes."]}}